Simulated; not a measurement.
{"formula": "ScV2Ru3", "space_group": "P4/mmm", "property": "magnetic ground state among collinear orders", "method": {"name": "r²SCAN", "program": "dft", "known_error": "On metals of V to Ni other than oxides and halides in our tests, it told rightly whether a magnet has a net moment or is an antiferromagnet in 82 of 96, made strong magnets' net moments 14% too large on average, and gave moments to 13 of 22 that have no magnetic order. Its competing phases and elements may have used any of our builds. Put on one zero, their energies agreed within 0.13 meV per atom in nine of ten, but about one magnetic run in fifty ended in another state."}, "notes": ["The moments are spins alone, and a site's is that within a sphere whose radius is about 0.4 of its atom's shortest bond.", "A label such as Ru1 counts that element's sites, in the structure's order.", "The polarisation is averaged over about 0.1 eV.", "Moments that are too large can reverse the polarisation's sign, as they do in iron.", "In our tests r²SCAN made most magnetic metals' net moments too large, a few by over half. A weak moment can be several times too large, and even a large one may not be real."], "caution": "Some of these results are doubtful; see the notes after them.", "values": {"magnetic_order": "ferromagnetic", "kind_of_order_is_decided_in_this_method": false, "net_moment_μB_per_formula_unit": 0.68, "magnetisation_T": 0.092, "site_moments_μB": {"V": 0.4, "Ru1": -0.03, "Ru2": -0.1}, "spin_polarisation_at_fermi_level_percent": 53, "list_of_orders": [{"order": "spins opposed in none of the V–V pairs at 3.03 Å and all at 6.29 Å", "energy_meV_per_magnetic_atom": -0.4}, {"order": "parallel spins", "energy_meV_per_magnetic_atom": 0}, {"order": "spins opposed in 1/5 of the V–V pairs at 3.03 Å and all at 6.29 Å (0.3 μB on V)", "energy_meV_per_magnetic_atom": 2.9}, {"order": "spins opposed in 1/5 of the V–V pairs at 3.03 Å and none at 6.29 Å (0.2 μB on V)", "energy_meV_per_magnetic_atom": 3.6}]}, "structure": {"cell": {"a": 3.035, "c": 9.318}, "sites": [["Sc", "1a", 0, 0, 0], ["V", "2g", 0, 0, 0.3377], ["Ru", "1d", 0.5, 0.5, 0.5], ["Ru", "2h", 0.5, 0.5, 0.1875]], "relaxed_in": "r²SCAN", "starting_structure": "a calculated one from the Alexandria database"}, "ground_state": {"method": "r²SCAN", "program": "dft", "energy_above_hull_meV_per_atom": 15}, "notes_on_the_results": {"notes": ["By their coarse meshes of k-points, the list's energies can be several meV off.", "The magnetic order is undecided, since the lowest states are too close to rank with confidence. One of them has opposed spins and no net moment, and the values are for another. DFT often gives a metal weak moments that the real one lacks, so this one's may not be real.", "No state is clearly lower than this one, of those found from 13 collinear starts. The list's distances and energies, per V, are from rougher runs with fewer k-points, on the structure relaxed from parallel spins. With the full k-points, and relaxed only where that promised a gain, the best other state lies 0.3 meV per V lower. That is so slight that parallel spins are shown by convention. The list leaves out the state without moments, which lies at +4.5."]}}